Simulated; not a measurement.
{"formula": "La2Ag2O2SeS", "space_group": "P4mm", "property": "Pockels effect", "method": {"name": "r²SCAN perturbation theory for χ⁽²⁾, the Raman tensors, the Born charges and the vibrations at Γ, in a clamped cell at 0 K and at low optical frequency", "program": "The DFT code, with our own scripts for combining those by Veithen, Gonze and Ghosez's formula", "known_error": "In our tests on ten bulk crystals with gaps over 1.5 eV in r²SCAN, a main entry was typically 16% from the measured one and 0.6 to 1.3 times it, but three or four times off against films of AlN and GaN, and other entries were rougher."}, "notes": ["r is in Voigt's notation, with x, y and z along a, b and c. Symmetry gives the entries that aren't listed, and all change sign in the inverted crystal.", "Each largest value is over all polarisations of the light and directions of the field. The field's sense, which isn't given, is the one that makes r positive, and its parts' signs follow that.", "A field E changes the refractive index n by −n³rE/2.", "The remaining notes are on the crystal's structure and ground state.", "r²SCAN puts Cu's and Ag's filled d levels too high, so such a compound's gap is typically 0.6 to 1.1 eV too narrow, and can close."], "values": {"largest_r_pm_per_V": 0.9, "largest_n3r_pm_per_V": 14.0, "largest_n3r_over_the_permittivity_along_the_field_pm_per_V": 0.88, "of_the_largest_r": {"light_polarised": "along c", "field": "along c", "electrons_part_pm_per_V": 0.21, "ions_part_pm_per_V": 0.69, "clamped_permittivity_along_the_field": 15.9, "vibrations_that_give_most": [{"frequency_cm-1": 229, "part_pm_per_V": 1.25, "kinetic_energy": "73% on S, 14% on La and 12% on Se"}, {"frequency_cm-1": 145, "part_pm_per_V": -0.74, "kinetic_energy": "69% on Se and 22% on Ag"}]}, "r_pm_per_V": {"r33": 0.9, "r51": 0.15, "r13": -0.11}, "electrons_parts_pm_per_V": {"r33": 0.21, "r51": -0.17, "r13": -0.16}, "ions_parts_pm_per_V": {"r33": 0.69, "r51": 0.31, "r13": 0.05}, "refractive_indices_for_light_polarised": {"across c": 2.571, "along c": 2.494}}, "structure": {"cell": {"a": 4.099, "c": 9.262}, "sites": [["Ag", "2c", 0.5, 0, 0], ["La", "1a", 0, 0, 0.3545], ["La", "1b", 0.5, 0.5, 0.6179], ["O", "2c", 0.5, 0, 0.4868], ["Se", "1a", 0, 0, 0.7983], ["S", "1b", 0.5, 0.5, 0.1865]], "relaxed_in": "r²SCAN", "starting_structure": "a calculated one from the Open Quantum Materials Database"}, "ground_state": {"method": "r²SCAN", "program": "dft", "energy_above_hull_meV_per_atom": 1, "magnetic_order": "none"}, "notes_on_the_results": {"notes": ["The electrons' response keeps r²SCAN's own gap, which is about 1.7 eV on its k-mesh, though a mesh can miss the band edges. The cell is clamped, as above its acoustic resonances, so the part that a piezoelectric strain adds is left out.", "The product n³r is largest for about the same light and field as r.", "The ratio of n³r to the clamped permittivity along the field is largest for about the same light and field as r."]}, "run_times": {"this_property": ["r²SCAN DFPT Raman tensors and χ⁽²⁾ with their ground state (8 atoms, 108 k-points, 500-point k-mesh for the density and further k-points of its own for the field's response): 60 s on 16 vCPUs (AMD EPYC).", "r²SCAN DFPT Γ-point phonons, permittivity and Born charges with their ground state (8 atoms, 100 k-points, further k-points of its own for the field's response): 62 s on 16 vCPUs (Intel Xeon).", "Together these used 33 vCPU-minutes."]}}